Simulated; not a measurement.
{"material": "amorphous Fe₇₃B₂₂C₅", "nominal_atomic_percent": {"B": 22.0, "C": 5.0, "Fe": 73.0}, "how_its_cells_were_made": "The learned potential PET-OMat-S 1.0 cooled 4 melts of about 100 atoms (starting temperature 2200 to 2500 K) at 60 to 68 K/ps, with its pressure corrected to DFT's, to 45% of their starting temperature, and then to 300 K in a few ps. VASP, in r²SCAN at one k-point, with collinear spin from a ferromagnetic start, then relaxed each glass's atoms and volume at 0 K. So fast a quench leaves more disorder than a real glass has, and the composition may really crystallise or unmix.", "cell": "Number 4 of 4. One cell's values scatter about the glass's.", "atoms_in_the_cell": {"B": 22, "C": 5, "Fe": 73}, "structure": {"method": "A learned potential's quench, relaxed in r²SCAN by VASP.", "cubic_cell_side_angstrom": 10.025, "positions_angstrom": {"B": [[3.33, 8.68, 9.64], [4.01, 7.33, 2.55], [0.55, 7.95, 2.79], [8.17, 9.9, 0.51], [9.72, 1.21, 2.9], [4.25, 6.19, 8.02], [7.53, 1.47, 5.96], [5.18, 4.37, 5.57], [6.75, 7.47, 9.55], [0.51, 0.0, 7.4], [1.46, 4.77, 0.69], [5.27, 1.71, 7.96], [9.07, 7.71, 5.94], [6.82, 8.65, 3.22], [7.15, 4.66, 7.65], [5.76, 8.42, 6.2], [2.91, 9.27, 5.11], [2.15, 6.45, 5.39], [6.39, 5.42, 4.66], [8.8, 2.36, 8.94], [6.99, 9.23, 9.22], [3.91, 4.39, 3.34]], "C": [[0.12, 7.67, 1.21], [0.03, 4.95, 3.56], [3.57, 1.51, 1.34], [6.18, 2.88, 0.89], [5.74, 9.8, 2.89]], "Fe": [[0.06, 6.71, 4.44], [1.91, 4.79, 4.19], [6.38, 8.82, 1.15], [3.03, 2.87, 2.63], [0.58, 5.96, 2.12], [7.68, 0.51, 2.42], [8.08, 5.06, 3.44], [9.53, 1.62, 0.71], [2.45, 7.11, 8.41], [1.63, 1.06, 1.99], [2.54, 9.5, 7.82], [4.92, 0.16, 9.33], [7.46, 5.87, 0.96], [8.78, 0.25, 8.56], [5.8, 6.16, 6.55], [6.54, 0.13, 4.76], [5.74, 3.41, 3.66], [7.22, 2.45, 7.72], [3.21, 5.09, 6.64], [2.42, 7.61, 3.78], [7.2, 3.85, 9.6], [9.84, 9.53, 1.69], [2.1, 2.88, 0.38], [4.56, 2.62, 9.89], [4.37, 0.09, 6.41], [5.14, 3.87, 7.63], [1.26, 9.73, 3.86], [2.73, 0.62, 9.92], [3.5, 3.12, 5.13], [1.89, 0.92, 6.04], [1.12, 8.4, 5.93], [8.38, 7.46, 2.42], [5.95, 5.75, 9.0], [9.64, 4.05, 5.13], [7.23, 7.51, 4.89], [8.96, 9.08, 4.0], [5.26, 4.55, 1.5], [7.25, 3.76, 5.74], [5.42, 1.49, 2.0], [8.35, 2.15, 4.16], [8.5, 5.99, 8.75], [4.24, 5.97, 4.38], [0.64, 6.45, 9.78], [2.98, 5.57, 1.91], [9.93, 7.98, 7.87], [3.23, 2.3, 7.83], [0.88, 9.28, 9.65], [4.76, 8.52, 4.24], [9.21, 3.98, 7.68], [5.08, 8.12, 8.25], [9.46, 1.91, 6.55], [3.99, 9.42, 1.85], [3.54, 4.89, 9.55], [8.8, 9.72, 6.2], [1.08, 2.18, 4.25], [8.65, 8.05, 10.0], [7.47, 7.91, 7.53], [5.52, 2.1, 5.86], [3.66, 7.63, 6.28], [0.7, 5.87, 6.78], [5.99, 6.51, 2.85], [3.69, 0.9, 3.92], [4.64, 7.18, 0.52], [6.95, 1.37, 9.93], [0.3, 3.41, 2.39], [1.46, 4.45, 8.56], [7.78, 3.08, 1.95], [6.56, 0.13, 7.36], [8.29, 5.82, 6.2], [1.44, 3.36, 6.46], [9.6, 4.01, 0.14], [2.2, 7.96, 1.27], [0.87, 1.81, 8.55]]}}, "density": {"method": "The volume that VASP's r²SCAN gave after the learned potential's quench.", "known_error": "Against 31 measured amorphous metals it was 3% high on average, and its root-mean-square error in a change was 9%.", "g_per_cm3": 7.21}}